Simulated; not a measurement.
{"title": "The binding of In–Pt pairs in Cu", "host": {"structure": "face-centred cubic", "space_group": "Fm-3m (225)", "sites_in_the_supercell": 108, "its_shortest_side_Å": 10.7}, "method": "Plane-wave PAW DFT in VASP 6.6.1, at 0 K and with no zero-point energy, in one periodic supercell of the ideal crystal. The learned potential PET-MAD proposed starts, and r²SCAN relaxed them. PBEsol and RPBE are single points on those structures, scaled to each one's own volume, and might themselves prefer others. All three share r²SCAN's corrections for a denser k-mesh and for elastic images. Relaxations were at a fixed lattice, at 420 eV on a 2×2×2 shifted mesh. The pairs' began shaken, and any symmetry that they nearly ended with was then made exact. The guests' values are from final single points at 500 eV, on a 4×4×4 shifted mesh, with Gaussian smearing of 0.2 eV extrapolated to none. The denser mesh is 6×6×6 shifted, with r²SCAN's density held, so VASP warns of its stress and forces, which aren't used. The potential relaxed 16 placings of the pair, and r²SCAN 3 of those: the nearest few, and the potential's lowest. So a lower form, or a bound one further apart, can have been missed. No run with a guest had spin.", "definitions": "A binding energy is the total energy of the two lone guests' cells, less that of the pair's cell and the perfect one, so it's positive where they attract. It's corrected for each cell's elastic energy with its periodic images, by point dipoles in an anisotropic continuum, from r²SCAN's stresses and stiffness in all three methods. Each guest is on the site that r²SCAN found lowest for it alone, of those listed as tried, and may shift in a pair. Only the lowest place of each sort is given, and another, such as a second kind of void, can lie within 0.03 eV. The host lacks only the atoms that the guests replace. No further vacancy, antisite or third guest takes part, and nothing precipitates, though any of those may lie far lower. Spins are collinear, with no spin–orbit coupling. A relaxation volume is that by which the free crystal would swell, and a moment is that in the atom's own sphere. A guest's neighbours are the host's atoms up to 0.35 Å beyond its nearest. A lone guest's offset of under 0.1 Å from its site may only be left from a shaken start.", "lab_check": "Pairs of two substitutional guests narrowly missed one of our marks against measurements. For five first-neighbour pairs of In in Cu and Ag, measured by perturbed angular correlation (tabulated by Baumvol et al., Phys. Rev. B 22, 5115), r²SCAN's mean error is 0.032 eV, or 29% of their mean binding, where the mark was 30%. But its mean error in their differences is 78% of the mean difference, where the mark was 70%. The sign is right in those five, and in five of six others of In in Ag (measured by Sternik and Królas). The sixth, In–Mn, attracts in the lab, while r²SCAN finds next to no binding. No other host, and no non-metal guest, was checked.", "known_errors": "The cell's size is probably the largest error. Going from 108 to 256 atoms moved r²SCAN's binding energy of the closest pair by 0.004 eV (2%) for Al–Al in Cu and 0.005 (10%) for Cu–Cu in Al, but by 0.08 (48%) for Ti–O in Al, whose greatest fell by 0.06 (60%). So one of under about 0.1 eV may be the cell's, even where the methods agree. Relaxing at the coarser settings can leave 0.02 eV, which is 20% of a weak binding of 0.1 eV. In five cases, denser meshes moved r²SCAN's by up to 0.024 eV (at most 14% of a case's largest), and the other two methods', with the shared correction, by up to 0.04 (at most 42%). In two, a higher cutoff with harder datasets moved them by up to 0.008 eV (5%). Those tests moved a lone guest's relaxation volume by up to 1.3 Å³ (20%). A harder search with the same potential, from another seed, found no lower pair in 6 of 6 cases. All these tests were in Al or Cu, but for one of the self-consistent mesh in Mo. Halving the smearing moves a binding energy by 0.005 eV on average (5% of a weak one), and by up to 0.025. No second code has repeated these values.", "host's_volume_per_atom_Å³": {"r²SCAN": 11.39, "PBEsol": 11.31, "RPBE": 12.41}, "lone_guests_in_r²SCAN": {"In": {"site": "in place of Cu", "neighbours_Å": "12 Cu at 2.61", "off_its_site_Å": 0.0, "Bader_charge": 0.43, "relaxation_volume_Å³": 9.8, "principal_elastic_dipoles_eV": [10.0, 10.0, 10.0]}, "Pt": {"site": "in place of Cu", "neighbours_Å": "12 Cu at 2.57", "off_its_site_Å": 0.0, "Bader_charge": -0.74, "relaxation_volume_Å³": 5.1, "principal_elastic_dipoles_eV": [5.2, 5.2, 5.2]}}, "pairs": [{"distance_Å": 2.66, "binding_energy_eV": {"r²SCAN": 0.036, "PBEsol": 0.028, "RPBE": 0.057}, "of_which_the_corrections_eV": {"for_images": 0.023, "to_the_densest_mesh": -0.004}, "r²SCAN": {"their_sites'_distance_Å": 2.53, "shared_neighbours": 4, "host's_largest_move_Å": 0.11, "In": {"neighbours_Å": "1 Cu at 2.57, 4 Cu at 2.60, 2 Cu at 2.62, 4 Cu at 2.66", "off_its_site_Å": 0.06, "Bader_charge": 0.52}, "Pt": {"neighbours_Å": "1 Cu at 2.54, 4 Cu at 2.56, 2 Cu at 2.58, 4 Cu at 2.64", "off_its_site_Å": 0.07, "Bader_charge": -0.79}}}, {"distance_Å": 3.56, "binding_energy_eV": {"r²SCAN": 0.033, "PBEsol": 0.029, "RPBE": 0.034}, "of_which_the_corrections_eV": {"for_images": 0.019, "to_the_densest_mesh": -0.007}, "r²SCAN": {"their_sites'_distance_Å": 3.57, "shared_neighbours": 4, "host's_largest_move_Å": 0.11, "In": {"neighbours_Å": "12 Cu at 2.62", "off_its_site_Å": 0.01, "Bader_charge": 0.44}, "Pt": {"neighbours_Å": "8 Cu at 2.58, 4 Cu at 2.59", "off_its_site_Å": 0.0, "Bader_charge": -0.75}}}, {"distance_Å": 4.41, "binding_energy_eV": {"r²SCAN": 0.012, "PBEsol": 0.015, "RPBE": 0.027}, "of_which_the_corrections_eV": {"for_images": 0.022, "to_the_densest_mesh": -0.005}, "r²SCAN": {"their_sites'_distance_Å": 4.37, "shared_neighbours": 2, "change_in_relaxation_volume_Å³": 0.1, "host's_largest_move_Å": 0.1, "In": {"neighbours_Å": "4 Cu at 2.60, 5 Cu at 2.61, 3 Cu at 2.62", "off_its_site_Å": 0.02, "Bader_charge": 0.43}, "Pt": {"neighbours_Å": "4 Cu at 2.56, 3 Cu at 2.57, 4 Cu at 2.58, 1 Cu at 2.59", "off_its_site_Å": 0.02, "Bader_charge": -0.74}}}], "greatest_binding_energy_of_these_eV": {"r²SCAN": 0.036, "PBEsol": 0.029, "RPBE": 0.057}, "the_methods'_agreement": {"the_closest_form": "attracts in r²SCAN, PBEsol and RPBE", "each_method's_lowest_form": "attracts in r²SCAN, PBEsol and RPBE", "methods_that_prefer_another_form_than_r²SCAN's_by_over_0.02_eV": "none"}, "pairing_constant": {"about": "The number of pairs over the product of the lone guests' numbers, all three counted per host atom, in a dilute solution at equilibrium. It's summed over the listed forms that bind, each by its number of orientations, and has no vibrational or magnetic entropy, so it's good only to an order of magnitude at best. It's less sure where a lone guest rattles on its site, as F does in Cu, whose 24 orientations could as well count as one. The guests may not move fast enough to reach it.", "log10_at_100_°C": {"r²SCAN": 1.9, "PBEsol": 1.9, "RPBE": 2.2}, "log10_at_400_°C": {"r²SCAN": 1.8, "PBEsol": 1.8, "RPBE": 1.9}}, "atoms_near_r²SCAN's_lowest_pair_Å": "In 0.00 0.00 0.00; Pt 1.88 -1.88 0.00; Cu 3.67 -3.67 0.00; Cu 1.84 -3.67 1.83; Cu 1.84 -3.67 -1.83; Cu 3.67 -1.84 1.83; Cu 3.67 -1.84 -1.83; Cu -1.82 1.82 0.00; Cu 3.66 -0.01 0.00; Cu 0.01 -3.66 0.00; Cu -1.82 -0.04 1.86; Cu 0.04 1.82 1.86; Cu -1.82 -0.04 -1.86; Cu 0.04 1.82 -1.86; Cu 1.89 1.81 0.00; Cu -1.81 -1.89 0.00; Cu 1.89 -0.01 1.87; Cu 1.89 -0.01 -1.87; Cu 0.01 -1.89 1.87; Cu 0.01 -1.89 -1.87", "run_times": ["a reference's energy against its size, by r²SCAN in VASP (1 atoms): 138 s on 32 vCPUs (AMD EPYC).", "a reference's energy against its size, by PBEsol in VASP (1 atoms): 50 s on 32 vCPUs (AMD EPYC).", "a reference's energy against its size, by RPBE in VASP (1 atoms): 55 s on 32 vCPUs (AMD EPYC).", "a relaxation by r²SCAN at the quick settings, in VASP, 6 runs (108 atoms): 539 to 2,144 s each on 32 vCPUs (AMD EPYC, Intel Xeon).", "the strained host, for its stiffness, by r²SCAN in VASP, 6 runs (1 atoms): 391 to 592 s each on 32 vCPUs (AMD EPYC).", "tests of the perfect cell for a distortion and a moment, by r²SCAN in VASP (108 atoms): 4,659 s on 32 vCPUs (AMD EPYC).", "a single point by r²SCAN at the final settings, and on a denser mesh with its density held, in VASP, 6 runs (108 atoms): 1,331 to 8,754 s each on 32 vCPUs (AMD EPYC).", "a search with the learned potential PET-MAD, 3 runs: 33 to 53 s each on 8 vCPUs (AMD EPYC, Intel Xeon).", "a single point by PBEsol at the final settings, in VASP, 6 runs (108 atoms): 366 to 2,248 s each on 32 vCPUs (AMD EPYC, Intel Xeon).", "a single point by RPBE at the final settings, in VASP, 6 runs (108 atoms): 449 to 2,482 s each on 32 vCPUs (AMD EPYC, Intel Xeon)."]}